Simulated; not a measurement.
{"material": "amorphous SiO₂/largely crystalline HfO₂ with an oxide layer of 75% B and 25% P", "family": "dipole layers between amorphous silica and largely crystalline hafnia", "design": {"dopant": "P", "codopant": "B", "share": 75}, "added_cations_1e14_per_cm2": {"B": 5.44, "P": 1.81}, "method": "Learned potentials made this structure. NEP89 quenched the two films, and PET-MAD relaxed them, and then, with every mass set to 25 u, melted the middle of the stack at 5000 K, held it at 3200 K for 4.5 ps, cooled it to 1400 K in 9 ps and then to 100 K, and relaxed it. r²SCAN at 500 eV (PAW, Γ point, dipole correction) then relaxed it for up to 12 steps, towards 0.12 eV/Å. Atoms tagged 0 stayed where the potentials put them, and those tagged 2 moved as one body. The undoped stacks' and crystalline oxides' values were calculated beforehand in the DFT code, with the same PAW files. A threshold shift is the vacuum step of a blank, which is the same stack with a layer of HfO₂, less this stack's. In trials with P alone, no chain of bonds joined the silica to the hafnia in 3 of 16 cells. The shift of such a cell is that of two separate faces with the oxide between them, and not of a bonded gate stack.", "check_against_measurements": "This method missed its check: for six elements, differences between mean shifts were 0.32 V off, where 0.25 was allowed and predicting no change gives 0.44. That supports a large change's direction, and not its size. The other quantities are unchecked. No measured shift was compared for B. No measured shift was compared for P.", "limits": "There is no silicon channel, gate metal or fixed charge, and the layer was put at the interface by hand. The potentials have no explicit long-range electrostatics. PET-MAD's energies favour large dipoles more than r²SCAN's do, so it probably exaggerates differences between layers. The slab's free faces can set its gap. The melt's height is fixed by an assumed volume for each oxide, which the added thickness mostly repeats.", "note": "This is one small glass. Its step scatters from glass to glass by 0.6 to 1.2 V, depending on the layer, so only the mean of many is a prediction. A state's shares are as the DFT code divides it among the atoms, and another division would give other shares.", "zero_of_the_shifts": "The blank only adds HfO₂ to HfO₂, which should shift nothing, yet its vacuum step lies 0.26 ± 0.05 V from that of the stack with no layer, for an unknown cause. So the zero of these shifts is unsure by about that much, and those from the blank were mostly more negative than the measured ones.", "threshold_shift_of_all_cells_V": {"mean": -0.31, "standard_error": 0.099, "cells": 124, "mean_from_the_stack_with_no_layer": -0.061}, "r2SCAN": {"vacuum_step_hafnia_less_silica_eV": -2.097, "slab_gap_eV": 3.763, "highest_filled_state_shares": {"O": 0.94, "Si": 0.01, "Hf": 0.04, "P": 0.0, "B": 0.01}, "lowest_empty_state_shares": {"O": 0.39, "Si": 0.0, "Hf": 0.61, "P": 0.0, "B": 0.01}, "threshold_shift_V": 0.547, "largest_force_left_eV_per_angstrom": 0.078, "dopants": {"B": {"effective_coordination_number": 2.71, "oxygen_bond_angstrom": 1.351, "share_of_its_oxygens_on_Si": 0.07, "share_of_its_oxygens_on_Hf": 0.73}, "P": {"effective_coordination_number": 3.96, "oxygen_bond_angstrom": 1.531, "share_of_its_oxygens_on_Si": 0.12, "share_of_its_oxygens_on_Hf": 0.75}}, "Si_O_Si_bridges": 43, "oxygens_on_one_Si": 10, "O_O_bonds": 0}, "structure_from_the_learned_potentials": {"cell_angstrom": [10.5, 10.5, 29.0], "elements": "O O Si O O O O O O O Si O O O Si Si O O Si Si O O Si Si O O Si O Si Si O Si Si Si Si Si O Si Si O Si O Si O O O O O Si O O O O O O Si O O O O O O O Si O O Si O O O O O Hf O O Hf O O O O O Hf Hf Hf O Hf O O O O Hf O O O Hf O O Hf Hf O O O O O O O Hf O O O Hf Hf Hf O O O O O O O O Hf O O O Hf Hf Hf O Hf O Hf O O Hf O O O O Hf Hf Hf O O P O B B O B O O O P O B O O O O O B O O B O", "tags": "0101110100101101000010010111110001110000000001010000111101111101111110002112122122111122222122111122112112122111211221212211211212222112112212211111111111111111111111", "positions_angstrom": [[8.918, 8.432, 8.304], [3.408, 0.496, 11.963], [9.775, 1.052, 7.07], [8.067, 10.104, 10.036], [9.117, 7.859, 10.89], [5.77, 0.472, 10.932], [4.837, 8.443, 7.902], [8.321, 6.004, 12.764], [6.283, 1.078, 8.518], [0.777, 1.049, 6.483], [5.983, 7.902, 12.847], [5.702, 6.305, 5.473], [0.317, 9.661, 9.95], [5.011, 6.636, 9.897], [7.134, 6.383, 6.346], [2.796, 0.533, 13.45], [3.78, 4.45, 5.218], [2.109, 9.531, 5.358], [1.842, 8.138, 6.199], [5.511, 2.351, 7.872], [6.67, 5.152, 18.0], [2.535, 3.349, 7.172], [4.111, 5.93, 5.869], [8.04, 3.738, 10.328], [6.579, 3.515, 7.649], [1.621, 5.247, 15.388], [0.604, 0.816, 9.802], [4.21, 4.642, 11.325], [8.87, 7.506, 12.466], [9.277, 9.031, 9.782], [4.159, 5.885, 7.493], [8.142, 3.76, 7.371], [2.794, 3.078, 8.741], [10.49, 0.774, 12.816], [2.61, 4.875, 11.226], [8.918, 4.521, 12.988], [8.94, 2.442, 6.77], [2.239, 0.499, 6.056], [9.228, 8.556, 6.713], [8.087, 7.658, 5.944], [5.133, 6.892, 8.336], [8.111, 5.044, 6.346], [3.501, 2.99, 5.907], [4.367, 2.756, 8.941], [4.866, 2.257, 6.398], [0.252, 1.318, 11.302], [2.849, 6.98, 5.55], [6.727, 4.656, 10.557], [3.508, 9.333, 8.231], [3.264, 0.193, 7.337], [6.653, 6.576, 7.888], [2.259, 8.384, 7.768], [7.53, 8.372, 12.903], [1.961, 6.35, 11.462], [1.283, 10.411, 13.313], [4.453, 10.093, 11.15], [0.204, 7.961, 6.256], [2.255, 4.227, 9.758], [7.652, 2.181, 10.436], [5.814, 6.402, 12.324], [4.966, 8.82, 12.002], [9.026, 0.229, 13.202], [8.663, 4.085, 8.882], [6.998, 0.8, 9.961], [3.646, 9.69, 9.793], [9.145, 3.976, 11.468], [5.482, 5.551, 11.017], [1.877, 1.711, 9.252], [10.415, 2.101, 13.79], [9.102, 10.183, 6.461], [2.8, 1.732, 5.125], [9.939, 0.973, 8.69], [10.346, 8.049, 23.448], [3.477, 5.238, 18.233], [1.76, 5.184, 20.202], [6.845, 2.801, 23.451], [3.231, 6.781, 13.99], [1.598, 4.094, 23.822], [3.345, 1.326, 22.061], [8.566, 5.101, 20.28], [10.344, 9.3, 21.865], [3.346, 2.8, 23.449], [9.429, 1.255, 18.245], [10.063, 8.48, 19.929], [9.782, 9.345, 18.112], [6.881, 4.174, 19.643], [8.596, 1.655, 23.875], [3.345, 6.577, 22.063], [6.847, 6.576, 22.062], [8.594, 9.344, 23.823], [8.596, 5.464, 22.35], [8.113, 8.063, 20.249], [10.346, 6.578, 22.059], [1.594, 1.653, 23.873], [5.218, 6.449, 18.144], [0.759, 5.086, 17.674], [5.699, 8.085, 19.943], [10.388, 4.603, 19.599], [3.346, 8.05, 23.45], [5.095, 1.654, 23.874], [1.696, 0.274, 20.228], [0.921, 7.925, 17.013], [10.345, 1.327, 22.062], [1.694, 8.201, 19.892], [9.094, 7.889, 16.383], [5.096, 6.904, 23.875], [1.377, 3.325, 14.336], [6.845, 9.299, 21.866], [10.345, 4.051, 21.868], [8.451, 0.314, 20.075], [3.604, 9.154, 19.769], [8.367, 1.624, 14.561], [6.847, 8.049, 23.45], [2.766, 1.985, 14.089], [10.304, 6.718, 19.175], [5.091, 4.094, 23.823], [8.592, 4.096, 23.825], [2.543, 2.375, 19.09], [6.846, 1.327, 22.063], [3.224, 0.06, 18.363], [8.598, 6.903, 23.875], [5.095, 0.213, 22.35], [6.79, 0.405, 17.646], [10.354, 4.793, 13.684], [3.345, 4.05, 21.865], [3.585, 3.952, 19.739], [6.583, 1.058, 19.472], [1.594, 0.214, 22.347], [5.141, 5.348, 20.188], [5.095, 5.464, 22.35], [5.095, 9.344, 23.823], [8.594, 0.215, 22.35], [6.845, 4.049, 21.867], [1.014, 3.194, 16.29], [1.84, 6.746, 18.42], [1.594, 9.344, 23.821], [0.92, 0.818, 17.902], [10.29, 2.769, 19.13], [3.346, 9.298, 21.866], [10.346, 2.8, 23.451], [1.307, 6.272, 13.371], [1.595, 5.464, 22.35], [1.594, 6.904, 23.875], [5.054, 0.064, 20.318], [2.068, 0.937, 18.864], [3.79, 10.182, 14.372], [7.881, 7.828, 16.81], [6.856, 8.38, 20.577], [4.648, 6.214, 16.107], [1.13, 4.522, 16.482], [5.309, 2.754, 19.683], [3.536, 8.408, 15.837], [10.313, 7.589, 13.22], [4.189, 7.213, 15.078], [4.999, 10.109, 16.444], [6.177, 0.309, 16.4], [6.711, 7.764, 17.204], [6.687, 0.795, 15.257], [5.47, 7.841, 14.412], [8.037, 3.474, 13.853], [2.07, 4.265, 12.644], [4.114, 9.649, 15.551], [9.105, 1.546, 16.356], [7.789, 2.573, 18.888], [10.203, 8.415, 17.159], [3.651, 7.762, 18.378]]}, "structure_after_r2SCAN": {"cell_angstrom": [10.5, 10.5, 29.0], "elements": "O O Si O O O O O O O Si O O O Si Si O O Si Si O O Si Si O O Si O Si Si O Si Si Si Si Si O Si Si O Si O Si O O O O O Si O O O O O O Si O O O O O O O Si O O Si O O O O O Hf O O Hf O O O O O Hf Hf Hf O Hf O O O O Hf O O O Hf O O Hf Hf O O O O O O O Hf O O O Hf Hf Hf O O O O O O O O Hf O O O Hf Hf Hf O Hf O Hf O O Hf O O O O Hf Hf Hf O O P O B B O B O O O P O B O O O O O B O O B O", "tags": "0101110100101101000010010111110001110000000001010000111101111101111110002112122122111122222122111122112112122111211221212211211212222112112212211111111111111111111111", "positions_angstrom": [[8.918, 8.432, 8.304], [3.388, 0.584, 11.904], [9.775, 1.052, 7.07], [8.073, 10.145, 10.028], [9.068, 7.891, 10.86], [5.768, 0.489, 10.932], [4.837, 8.443, 7.902], [8.269, 6.085, 12.717], [6.283, 1.078, 8.518], [0.777, 1.049, 6.483], [5.92, 7.977, 12.836], [5.702, 6.305, 5.473], [0.316, 9.674, 9.953], [5.029, 6.67, 9.905], [7.134, 6.383, 6.346], [2.836, 0.714, 13.403], [3.78, 4.45, 5.218], [2.109, 9.531, 5.358], [1.842, 8.138, 6.199], [5.511, 2.351, 7.872], [6.411, 5.512, 17.966], [2.535, 3.349, 7.172], [4.111, 5.93, 5.869], [8.026, 3.775, 10.327], [6.579, 3.515, 7.649], [1.522, 5.524, 15.334], [0.61, 0.826, 9.802], [4.186, 4.692, 11.322], [8.807, 7.588, 12.433], [9.273, 9.064, 9.765], [4.159, 5.885, 7.493], [8.142, 3.76, 7.371], [2.794, 3.078, 8.741], [10.535, 0.835, 12.841], [2.591, 4.96, 11.201], [8.888, 4.616, 12.932], [8.94, 2.442, 6.77], [2.239, 0.499, 6.056], [9.228, 8.556, 6.713], [8.087, 7.658, 5.944], [5.133, 6.892, 8.336], [8.111, 5.044, 6.346], [3.501, 2.99, 5.907], [4.367, 2.756, 8.941], [4.866, 2.257, 6.398], [0.281, 1.331, 11.311], [2.849, 6.98, 5.55], [6.72, 4.696, 10.6], [3.508, 9.333, 8.231], [3.264, 0.193, 7.337], [6.653, 6.576, 7.888], [2.259, 8.384, 7.768], [7.465, 8.448, 12.866], [1.953, 6.444, 11.393], [1.346, 10.525, 13.383], [4.426, 10.144, 11.125], [0.204, 7.961, 6.256], [2.252, 4.235, 9.762], [7.634, 2.217, 10.454], [5.745, 6.456, 12.37], [4.886, 8.865, 11.99], [9.082, 0.268, 13.232], [8.663, 4.085, 8.882], [6.996, 0.829, 9.964], [3.627, 9.714, 9.782], [9.161, 4.051, 11.431], [5.47, 5.596, 11.044], [1.88, 1.718, 9.249], [10.417, 2.196, 13.776], [9.102, 10.183, 6.461], [2.8, 1.732, 5.125], [9.939, 0.973, 8.69], [10.073, 8.359, 23.383], [3.23, 5.565, 18.195], [1.488, 5.479, 20.144], [6.573, 3.111, 23.385], [3.087, 7.169, 13.976], [1.326, 4.404, 23.757], [3.073, 1.636, 21.996], [8.31, 5.39, 20.216], [10.072, 9.61, 21.799], [3.073, 3.11, 23.383], [9.105, 1.545, 18.142], [9.805, 8.727, 19.872], [9.517, 9.629, 18.079], [6.612, 4.501, 19.579], [8.323, 1.965, 23.81], [3.073, 6.887, 21.998], [6.574, 6.886, 21.997], [8.322, 9.654, 23.757], [8.324, 5.774, 22.285], [7.853, 8.371, 20.218], [10.074, 6.888, 21.994], [1.322, 1.963, 23.808], [4.959, 6.803, 18.15], [0.582, 5.336, 17.585], [5.437, 8.401, 19.88], [10.132, 4.882, 19.507], [3.073, 8.36, 23.384], [4.823, 1.964, 23.809], [1.487, 0.543, 20.152], [0.657, 8.24, 16.954], [10.073, 1.637, 21.997], [1.409, 8.474, 19.846], [8.83, 8.249, 16.293], [4.824, 7.214, 23.809], [1.332, 3.48, 14.318], [6.572, 9.609, 21.801], [10.072, 4.361, 21.803], [8.159, 0.65, 20.082], [3.278, 9.511, 19.69], [8.347, 1.749, 14.458], [6.574, 8.359, 23.384], [2.738, 2.198, 13.947], [10.027, 6.986, 19.069], [4.819, 4.404, 23.758], [8.32, 4.406, 23.759], [2.229, 2.696, 19.069], [6.573, 1.637, 21.998], [2.944, 0.409, 18.251], [8.326, 7.213, 23.81], [4.823, 0.523, 22.284], [6.869, 0.684, 17.634], [10.304, 4.891, 13.659], [3.073, 4.36, 21.799], [3.314, 4.262, 19.678], [6.334, 1.378, 19.44], [1.322, 0.524, 22.282], [4.868, 5.674, 20.144], [4.823, 5.774, 22.285], [4.822, 9.654, 23.758], [8.322, 0.525, 22.284], [6.573, 4.359, 21.801], [1.239, 3.435, 16.306], [1.575, 7.04, 18.338], [1.321, 9.654, 23.755], [0.612, 1.113, 17.869], [9.962, 3.052, 19.069], [3.073, 9.608, 21.8], [10.073, 3.11, 23.385], [1.266, 6.422, 13.315], [1.322, 5.774, 22.285], [1.322, 7.214, 23.81], [4.777, 0.384, 20.239], [1.783, 1.262, 18.785], [3.94, 10.535, 14.356], [7.624, 8.172, 16.741], [6.591, 8.7, 20.52], [4.409, 6.522, 16.112], [1.128, 4.774, 16.442], [5.034, 3.079, 19.63], [3.525, 8.791, 15.819], [10.243, 7.699, 13.188], [4.069, 7.541, 15.062], [4.951, 10.502, 16.529], [6.214, 0.534, 16.407], [6.469, 8.113, 17.18], [6.754, 0.82, 15.217], [5.41, 8.017, 14.407], [7.966, 3.563, 13.745], [2.048, 4.438, 12.66], [4.14, 10.015, 15.566], [9.009, 1.957, 16.264], [7.486, 2.898, 18.814], [9.937, 8.73, 17.093], [3.365, 8.102, 18.324]]}, "run_times": ["melt and quench of 2 cells with the learned potential PET-MAD, 64 runs (166 atoms): 1,981 to 5,864 s each on 4 vCPUs (AMD EPYC, Intel Xeon).", "r²SCAN relaxation, 127 runs (166 atoms): 99 to 917 s each on 16 vCPUs (AMD EPYC, Intel Xeon).", "HSE06 single point, 4 runs (166 atoms): 399 to 1,049 s each on 16 vCPUs (AMD EPYC, Intel Xeon)."]}